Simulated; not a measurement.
{"formula": "MgPtTeO6", "space_group": "P-31c", "property": "relaxed structure and formation energy", "method": {"name": "r²SCAN", "program": "dft", "known_error": "On oxides and halides in our tests, it missed measured formation enthalpies by 0.07 eV per atom and volumes by 1% on average. Its competing phases and elements may have used any of our builds. Put on one zero, their energies agreed within 0.13 meV per atom in nine of ten, but about one magnetic run in fifty ended in another state."}, "notes": ["A learned potential took the relaxation's first steps, and DFT finished it. No distortion of lower symmetry was looked for, except any that an order of spins or orbitals brings, so the crystal may be unstable against one.", "The values with spin–orbit coupling rest on a further run, with no atom moved. All the others leave it out.", "The hull is built from a list of measured and predicted phases of these elements, in the same method. Most of those were relaxed by a learned potential and then loosely by DFT, which in a few left the potential's cell as it was.", "In our tests the cohesive energies of 22 transition metals missed by 0.4 eV per atom on average, and a compound carries its elements' errors in proportion.", "The formation energy is relative to hcp Mg, fcc Pt, trigonal Te and O₂ molecules.", "In our tests on compounds of Rh, Ir, Pd, Pt or Au with oxygen or a halogen, the gap in r²SCAN was typically 30 to 50% narrower than HSE06's, which may itself be too wide."], "values": {"formation_energy_eV_per_atom": -1.398, "energy_above_hull_meV_per_atom": 0, "cohesive_energy_eV_per_atom": 4.37, "band_gap_eV": 2.65, "gap_is_direct": false, "least_direct_gap_eV": 2.69, "density_g_per_cm3": 7.21, "volume_Å3_per_atom": 11.33, "magnetic_order": "none", "formation_energy_with_spin_orbit_eV_per_atom": -1.4, "band_gap_with_spin_orbit_eV": 2.66, "least_direct_gap_with_spin_orbit_eV": 2.69, "dimensions_of_bonding": 3, "is_polar": false, "nearest_neighbours_Å": {"Te–O": 1.94, "Pt–O": 2.01, "Mg–O": 2.15}, "neighbours": {"Mg": "6 O at 2.15 Å [MgO₆ octahedron]", "Pt": "6 O at 2.01 Å [PtO₆ octahedron, angles 81 to 95°]", "Te": "6 O at 1.94 Å [TeO₆ octahedron, angles 85 to 93°]", "O": "1 Te at 1.94 Å, 1 Pt at 2.01 Å and 1 Mg at 2.15 Å"}, "shortest_distances_of_other_pairs_Å": {"Mg–Pt": 3.71}, "lowest_mixture_of_other_formulas": [{"formula": "MgTeO4", "space_group": "P2/c", "share_of_atoms": 0.667, "formation_energy_eV_per_atom": -1.775, "structure_is_from": "the Materials Project"}, {"formula": "PtO2", "space_group": "Pnnm", "share_of_atoms": 0.333, "formation_energy_eV_per_atom": -0.625, "structure_is_from": "the Materials Project"}], "energy_above_that_mixture_meV_per_atom": -7}, "structure": {"cell": {"a": 5.127, "c": 8.96}, "sites": [["Mg", "2b", 0, 0, 0], ["Pt", "2c", "1/3", "2/3", 0.25], ["Te", "2d", "2/3", "1/3", 0.25], ["O", "12i", 0.0099, 0.354, 0.6326]], "relaxed_in": "r²SCAN", "before_relaxation": {"source": "a calculated one from the Alexandria database", "space_group": "P-31c", "cell": {"a": 5.192, "c": 9.118}, "sites": [["Mg", "2b", 0, 0, 0], ["Pt", "2c", "1/3", "2/3", 0.25], ["Te", "2d", "2/3", "1/3", 0.25], ["O", "12i", 0.0088, 0.3541, 0.6325]]}}, "notes_on_the_results": {"notes": ["Through its 6 O, Mg shares corners with 6 Pt and 6 Te. Through its 6 O, Pt shares edges with 3 Te, and corners with 6 Mg. Through its 6 O, Te shares edges with 3 Pt, and corners with 6 Mg.", "Another structure of this formula, one built by analogy with a form of NiPtTeO₆, in space group P4_2nm, lies 2 meV per atom below the crystal, which counts as a tie, and its volume is about 4% smaller.", "The relaxed crystal is itself among the listed phases, one from Alexandria.", "No moments survive from a start with parallel spins.", "The band gap is indirect, from a point near k = (0.53, −0.06, 0.35) to a point near k = (0.22, 0.22, 0.35). The least direct gap lies at a point near k = (0.22, 0.22, 0.38). Here k is in the reciprocal axes of the conventional cell."]}, "run_times": {"relaxation_and_ground_state": ["The learned potential PET-MAD, first guess at the structure, which DFT may not use (18 atoms): 15 s on 4 vCPUs (AMD EPYC).", "r²SCAN single point, 3 runs (18 atoms): from 8 s (48 k-points) to 14 s (320 k-points) on 4 vCPUs (AMD EPYC), summing to 34 s.", "r²SCAN relaxation (18 atoms, 48 k-points, 7 steps): 13 s on 4 vCPUs (AMD EPYC).", "r²SCAN single point with band energies, 3 runs (18 atoms, 48 k-points): from 13 s (bands at 51 k-points) to 16 s (bands at 33 k-points) on 4 vCPUs (AMD EPYC), summing to 42 s.", "r²SCAN+SOC single point with band energies (18 atoms, 48 k-points, bands at 13 k-points): 9 s on 16 vCPUs (AMD EPYC).", "Together these used 9.3 vCPU-minutes."]}}